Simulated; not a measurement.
{"formula": "RbVO2(SO4)", "space_group": "P2_12_12_1", "property": "refractive index and optical absorption", "method": {"name": "r²SCAN by independent particles, moved to HSE06's gap, without excitons, local fields, phonons or spin–orbit coupling", "program": "dft", "known_error": "In our tests on 54 crystals with direct gaps over 1.2 eV, it missed the refractive index measured below the gap by 3% on average, while Abbe numbers were about a quarter too high, and absorption near the edge was often only half the measured."}, "notes": ["The onsets share the error of HSE06's gap. In our tests on 25 oxides of early transition metals to which it gave 2 to 4 eV, HSE06 missed the measured gap, mostly an edge of absorption, by 0.4 eV on average, and was usually too wide.", "The remaining notes are on the crystal's structure and ground state.", "The gap in r²SCAN is typically 20 to 30% too narrow, by our tests."], "structure": {"cell": {"a": 5.52, "b": 8.927, "c": 10.956}, "sites": [["Rb", "4a", -0.0065, 0.1887, 0.3481], ["V", "4a", 0.0391, 0.1517, 0.9433], ["S", "4a", 0.0193, 0.5487, 0.7849], ["O", "4a", 0.047, 0.3891, 0.8029], ["O", "4a", 0.0335, 0.6387, 0.894], ["O", "4a", 0.0401, 0.9996, 0.0181], ["O", "4a", 0.1763, 0.7625, 0.4836], ["O", "4a", 0.2024, 0.6028, 0.6893], ["O", "4a", 0.2107, 0.0823, 0.7872]], "relaxed_in": "r²SCAN", "starting_structure": "a calculated one from the Materials Project"}, "values": {"refractive_index_at_long_wavelengths": 1.81, "electronic_permittivity": 3.27, "refractive_index_at_589_nm": 1.87, "refractive_index_at_589_nm_by_polarisation": {"along a": 1.91, "along b": 1.89, "along c": 1.8}, "birefringence_at_long_wavelengths": 0.08, "birefringence_at_589_nm": 0.115, "abbe_number": 17, "onset_of_direct_absorption_at_1_per_μm_eV": 3.18, "onset_above_band_gap_eV": 0.03, "onset_of_direct_absorption_at_10_per_μm_eV": 3.64, "direct_absorption_at_589_nm_per_μm": 0, "efficiency_of_an_ideal_solar_cell_0.5_μm_thick_by_direct_absorption_percent": 2.7}, "ground_state": {"method": "r²SCAN", "program": "dft", "energy_above_hull_meV_per_atom": 0, "magnetic_order": "none"}, "notes_on_the_results": {"notes": ["Every transition is moved up by 1.20 eV, which makes the least direct gap 3.16 eV, as in HSE06. That is also its band gap.", "The transition across r²SCAN's least direct gap, at Γ, is weak: its Kane energy 2|p|²/m is 0.07 eV, as a mean over polarisations (0.21 along a, 0.00 along b and 0.00 along c). That is summed over the 2 transitions within about 0.03 eV of the lowest. The first transition at that point whose mean Kane energy is 1 eV or more lies 0.47 eV higher.", "Some polarisation reaches 1 per μm at 3.16 eV, and at 4.33 eV all of them do, a spread of 1.17 eV. By axis, it is first reached at 3.16 eV along a, 4.33 eV along b and 3.20 eV along c.", "Up to 10 eV, the mean ε₂, smoothed, has 5 peaks, of which the lowest in energy and the most prominent are 1.8 at 3.8 eV, 3.6 at 5.6 eV, 2.2 at 7.3 eV and 2.1 at 8.8 eV.", "Sunlight (AM1.5G) offers 1.2 mA/cm² above the band gap of 3.15 eV, of which a film 500 nm thick on a mirror, with no reflection at its front, absorbs 1.0. With only the radiative loss of a perfect absorber with that gap, a film's efficiency would be 2.7%."]}, "run_times": {"this_property": ["HSE06 single point with band energies (36 atoms, 24 k-points, bands at 5 k-points): 84 s on 32 vCPUs (AMD EPYC).", "r²SCAN single point with independent-particle optics, 2 runs (36 atoms, 36 k-points): 64 s (1 k-point for the optics, 72 empty bands) and 18 min (133 empty bands) on 4 vCPUs (AMD EPYC).", "Together these used 2.0 vCPU-hours."]}}